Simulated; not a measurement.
{"material": "amorphous SmTaO₄ on 4H-SiC", "family": "amorphous insulators on GaN and silicon carbide", "design": {"channel": "4H-SiC", "host": "Ta", "guest": "Sm", "share": 0.5, "nitrogen": 0}, "what": "one periodic stack of partly crystallised SmTaO₄ and 4H-SiC(0001), with two interfaces", "formula": "Sm15Ta15C120H24O72Si120", "method": "Quenched from the melt with the learned potential PET-MAD, and partly relaxed in r²SCAN (our DFT code) with the channel's inner planes held. The barriers use this stack's line-up, HSE06 edges for the channel, and dielectric-dependent PBE0 edges for the vibrating glass. The channel is two mirrored halves, whose backs are capped with hydrogen and face each other across a gap.", "check_against_measurements": {"summary": "Barriers for holes were compared with 18 photoemission values from three groups, mostly of simple oxides on GaN. A change of insulator within one group's values was 0.63 eV off, against 1.03 eV for predicting no change, but among the metal oxides alone it was hardly better than predicting no change. Barriers for electrons failed the same check (1.6 eV off, no better than no change), and oxynitrides, the interface's own dipole and the other properties are unchecked.", "properties": {"barrier for holes": {"bar": "missed, with an error in a change of 0.63 eV, where 0.5 was allowed and predicting no change gives 1.03", "least_change_taken_as_resolved": "0.65 eV"}}, "failed": {"barrier for electrons": "an error in a change of 1.63 eV, against a bar of 0.50 and 1.60 for predicting no change"}}, "known_limit": "Against 12 measured cases on GaN and SiC, ten of this method's conduction edges were within about 0.8 eV, as often high as low. MgO's was about 3 eV too low, and that of an oxide of Al and Ti 1.5 eV too high. So a change in the barrier for electrons between insulators was no better than predicting none. Where our DFT code holds a lanthanide's 4f shell in the core, it uses pslibrary's PAW files with an added f projector. That projector was set by agreement with VASP, so a repeat in VASP isn't wholly independent.", "caveats": ["The learned potential treated Sm as Y. DFT has Sm with its 4f shell in the core, so the edges leave out any 4f levels.", "By our own rule, a cell is partly crystallised if its cations' strongest Bragg peak is over half a perfect crystal's. Glassy ones have 0.15 to 0.4 of it, and some lie between.", "The hybrid's gaps of these glasses can miss those of real films by about 2 eV either way. Silica's is 9.9 eV against a measured 8.9 (Afanas'ev and Stesmans, 2000), and MgO's barriers on GaN are 2.3 eV for holes and 0.1 for electrons, against a measured 1.2 and 2.8 (Supardan and colleagues, 2019)."], "quench_ps": 13.8, "partly_crystallised": true, "strongest_bragg_peak_of_the_cations": 0.51, "barriers_ev": {"electrons": 0.832, "holes": 1.783}, "r2scan_gap_at_one_k_point_ev": 2.535, "largest_force_left_ev_angstrom": 0.402, "structure_from_learned_potential": {"lattice_angstrom": [[9.228, 5.328, 0.0], [-9.228, 5.328, 0.0], [0.0, 0.0, 44.432]], "sites_fractional": [["Si", 0.0094, 0.4993, 0.6186], ["Si", 0.1716, 0.836, 0.6158], ["Si", 0.0049, 0.0004, 0.6175], ["Si", 0.1677, 0.3323, 0.6164], ["Si", 0.3364, 0.6721, 0.6133], ["Si", 0.3379, 0.172, 0.6156], ["Si", 0.4998, 0.5032, 0.6163], ["Si", 0.6658, 0.8328, 0.6187], ["Si", 0.5072, 0.0046, 0.6164], ["Si", 0.6706, 0.3357, 0.6167], ["Si", 0.8445, 0.6711, 0.6202], ["Si", 0.8373, 0.1698, 0.6166], ["C", 0.1675, 0.668, 0.6019], ["C", 0.3388, 0.0039, 0.603], ["C", 0.1687, 0.1669, 0.6021], ["C", 0.3334, 0.5008, 0.6019], ["C", 0.506, 0.8382, 0.6017], ["C", 0.5045, 0.338, 0.6025], ["C", 0.6729, 0.6687, 0.6047], ["C", 0.8354, 0.9996, 0.6045], ["C", 0.6714, 0.1705, 0.6019], ["C", 0.8406, 0.5031, 0.6049], ["C", 0.0033, 0.835, 0.6028], ["C", 0.0033, 0.3336, 0.6022], ["Si", 0.1658, 0.6664, 0.5598], ["Si", 0.3343, 0.0006, 0.5602], ["Si", 0.1665, 0.1664, 0.5599], ["Si", 0.333, 0.4995, 0.5597], ["Si", 0.5018, 0.8347, 0.5597], ["Si", 0.5009, 0.3343, 0.56], ["Si", 0.6685, 0.6673, 0.5611], ["Si", 0.8334, 0.9995, 0.5609], ["Si", 0.6675, 0.1674, 0.5599], ["Si", 0.835, 0.501, 0.5612], ["Si", 0.9998, 0.8332, 0.5604], ["Si", 0.0003, 0.3335, 0.5601], ["C", 0.1667, 0.5, 0.5461], ["C", 0.3333, 0.8333, 0.5461], ["C", 0.1667, 1.0, 0.5461], ["C", 0.3333, 0.3333, 0.5461], ["C", 0.5, 0.6667, 0.5461], ["C", 0.5, 0.1667, 0.5461], ["C", 0.6667, 0.5, 0.5461], ["C", 0.8333, 0.8333, 0.5461], ["C", 0.6667, 1.0, 0.5461], ["C", 0.8333, 0.3333, 0.5461], ["C", 0.0, 0.6667, 0.5461], ["C", 0.0, 0.1667, 0.5461], ["Si", 0.1667, 0.5, 0.5034], ["Si", 0.3333, 0.8333, 0.5034], ["Si", 0.1667, 1.0, 0.5034], ["Si", 0.3333, 0.3333, 0.5034], ["Si", 0.5, 0.6667, 0.5034], ["Si", 0.5, 0.1667, 0.5034], ["Si", 0.6667, 0.5, 0.5034], ["Si", 0.8333, 0.8333, 0.5034], ["Si", 0.6667, 1.0, 0.5034], ["Si", 0.8333, 0.3333, 0.5034], ["Si", 0.0, 0.6667, 0.5034], ["Si", 0.0, 0.1667, 0.5034], ["C", 0.1667, 0.6667, 0.4892], ["C", 0.3333, 0.0, 0.4892], ["C", 0.1667, 0.1667, 0.4892], ["C", 0.3333, 0.5, 0.4892], ["C", 0.5, 0.8333, 0.4892], ["C", 0.5, 0.3333, 0.4892], ["C", 0.6667, 0.6667, 0.4892], ["C", 0.8333, 0.0, 0.4892], ["C", 0.6667, 0.1667, 0.4892], ["C", 0.8333, 0.5, 0.4892], ["C", 0.0, 0.8333, 0.4892], ["C", 0.0, 0.3333, 0.4892], ["Si", 0.1667, 0.6667, 0.4468], ["Si", 0.3333, 0.0, 0.4468], ["Si", 0.1667, 0.1667, 0.4468], ["Si", 0.3333, 0.5, 0.4468], ["Si", 0.5, 0.8333, 0.4468], ["Si", 0.5, 0.3333, 0.4468], ["Si", 0.6667, 0.6667, 0.4468], ["Si", 0.8333, 0.0, 0.4468], ["Si", 0.6667, 0.1667, 0.4468], ["Si", 0.8333, 0.5, 0.4468], ["Si", 0.0, 0.8333, 0.4468], ["Si", 0.0, 0.3333, 0.4468], ["C", 1.0, 0.5, 0.4327], ["C", 0.1667, 0.8333, 0.4327], ["C", 0.0, 0.0, 0.4327], ["C", 0.1667, 0.3333, 0.4327], ["C", 0.3333, 0.6667, 0.4327], ["C", 0.3333, 0.1667, 0.4327], ["C", 0.5, 0.5, 0.4327], ["C", 0.6667, 0.8333, 0.4327], ["C", 0.5, 1.0, 0.4327], ["C", 0.6667, 0.3333, 0.4327], ["C", 0.8333, 0.6667, 0.4327], ["C", 0.8333, 0.1667, 0.4327], ["Si", 1.0, 0.5, 0.3901], ["Si", 0.1667, 0.8333, 0.3901], ["Si", 0.0, 0.0, 0.3901], ["Si", 0.1667, 0.3333, 0.3901], ["Si", 0.3333, 0.6667, 0.3901], ["Si", 0.3333, 0.1667, 0.3901], ["Si", 0.5, 0.5, 0.3901], ["Si", 0.6667, 0.8333, 0.3901], ["Si", 0.5, 1.0, 0.3901], ["Si", 0.6667, 0.3333, 0.3901], ["Si", 0.8333, 0.6667, 0.3901], ["Si", 0.8333, 0.1667, 0.3901], ["C", 0.1667, 0.6667, 0.3759], ["C", 0.3333, 0.0, 0.3759], ["C", 0.1667, 0.1667, 0.3759], ["C", 0.3333, 0.5, 0.3759], ["C", 0.5, 0.8333, 0.3759], ["C", 0.5, 0.3333, 0.3759], ["C", 0.6667, 0.6667, 0.3759], ["C", 0.8333, 0.0, 0.3759], ["C", 0.6667, 0.1667, 0.3759], ["C", 0.8333, 0.5, 0.3759], ["C", 0.0, 0.8333, 0.3759], ["C", 0.0, 0.3333, 0.3759], ["H", 0.1667, 0.6667, 0.3518], ["H", 0.3333, 0.0, 0.3518], ["H", 0.1667, 0.1667, 0.3518], ["H", 0.3333, 0.5, 0.3518], ["H", 0.5, 0.8333, 0.3518], ["H", 0.5, 0.3333, 0.3518], ["H", 0.6667, 0.6667, 0.3518], ["H", 0.8333, 0.0, 0.3518], ["H", 0.6667, 0.1667, 0.3518], ["H", 0.8333, 0.5, 0.3518], ["H", 0.0, 0.8333, 0.3518], ["H", 0.0, 0.3333, 0.3518], ["Si", 0.9953, 0.5019, 0.999], ["Si", 0.1632, 0.8352, 0.9982], ["Si", 0.9964, 0.0034, 0.9984], ["Si", 0.1655, 0.3352, 0.0004], ["Si", 0.3299, 0.671, 0.0003], ["Si", 0.3278, 0.1654, 0.002], ["Si", 0.4975, 0.4936, 0.0027], ["Si", 0.6623, 0.8298, 0.9996], ["Si", 0.4996, 0.0012, 0.9992], ["Si", 0.6595, 0.3292, 0.0007], ["Si", 0.8302, 0.6646, 0.9988], ["Si", 0.8361, 0.1706, 0.9994], ["C", 0.1619, 0.6677, 0.0136], ["C", 0.3315, 0.9993, 0.0137], ["C", 0.1619, 0.1664, 0.0144], ["C", 0.3325, 0.5025, 0.0138], ["C", 0.4988, 0.8348, 0.014], ["C", 0.4962, 0.3285, 0.0161], ["C", 0.665, 0.6646, 0.0141], ["C", 0.8297, 0.9997, 0.0132], ["C", 0.6668, 0.1668, 0.0134], ["C", 0.8277, 0.498, 0.0135], ["C", 0.996, 0.8346, 0.0124], ["C", 0.9998, 0.3372, 0.0138], ["Si", 0.1656, 0.6668, 0.0563], ["Si", 0.333, 0.9994, 0.0564], ["Si", 0.1653, 0.1661, 0.0568], ["Si", 0.3329, 0.5006, 0.0567], ["Si", 0.5, 0.8339, 0.0566], ["Si", 0.4997, 0.3323, 0.0578], ["Si", 0.667, 0.6667, 0.0567], ["Si", 0.8328, 0.9999, 0.0562], ["Si", 0.6668, 0.1665, 0.0564], ["Si", 0.8324, 0.4998, 0.0565], ["Si", 0.9993, 0.8337, 0.0558], ["Si", 1.0, 0.3343, 0.0565], ["C", 0.1667, 0.5, 0.0707], ["C", 0.3333, 0.8333, 0.0707], ["C", 0.1667, 1.0, 0.0707], ["C", 0.3333, 0.3333, 0.0707], ["C", 0.5, 0.6667, 0.0707], ["C", 0.5, 0.1667, 0.0707], ["C", 0.6667, 0.5, 0.0707], ["C", 0.8333, 0.8333, 0.0707], ["C", 0.6667, 1.0, 0.0707], ["C", 0.8333, 0.3333, 0.0707], ["C", 0.0, 0.6667, 0.0707], ["C", 0.0, 0.1667, 0.0707], ["Si", 0.1667, 0.5, 0.1133], ["Si", 0.3333, 0.8333, 0.1133], ["Si", 0.1667, 1.0, 0.1133], ["Si", 0.3333, 0.3333, 0.1133], ["Si", 0.5, 0.6667, 0.1133], ["Si", 0.5, 0.1667, 0.1133], ["Si", 0.6667, 0.5, 0.1133], ["Si", 0.8333, 0.8333, 0.1133], ["Si", 0.6667, 1.0, 0.1133], ["Si", 0.8333, 0.3333, 0.1133], ["Si", 0.0, 0.6667, 0.1133], ["Si", 0.0, 0.1667, 0.1133], ["C", 0.1667, 0.6667, 0.1275], ["C", 0.3333, 0.0, 0.1275], ["C", 0.1667, 0.1667, 0.1275], ["C", 0.3333, 0.5, 0.1275], ["C", 0.5, 0.8333, 0.1275], ["C", 0.5, 0.3333, 0.1275], ["C", 0.6667, 0.6667, 0.1275], ["C", 0.8333, 0.0, 0.1275], ["C", 0.6667, 0.1667, 0.1275], ["C", 0.8333, 0.5, 0.1275], ["C", 0.0, 0.8333, 0.1275], ["C", 0.0, 0.3333, 0.1275], ["Si", 0.1667, 0.6667, 0.17], ["Si", 0.3333, 0.0, 0.17], ["Si", 0.1667, 0.1667, 0.17], ["Si", 0.3333, 0.5, 0.17], ["Si", 0.5, 0.8333, 0.17], ["Si", 0.5, 0.3333, 0.17], ["Si", 0.6667, 0.6667, 0.17], ["Si", 0.8333, 0.0, 0.17], ["Si", 0.6667, 0.1667, 0.17], ["Si", 0.8333, 0.5, 0.17], ["Si", 0.0, 0.8333, 0.17], ["Si", 0.0, 0.3333, 0.17], ["C", 1.0, 0.5, 0.184], ["C", 0.1667, 0.8333, 0.184], ["C", 0.0, 0.0, 0.184], ["C", 0.1667, 0.3333, 0.184], ["C", 0.3333, 0.6667, 0.184], ["C", 0.3333, 0.1667, 0.184], ["C", 0.5, 0.5, 0.184], ["C", 0.6667, 0.8333, 0.184], ["C", 0.5, 1.0, 0.184], ["C", 0.6667, 0.3333, 0.184], ["C", 0.8333, 0.6667, 0.184], ["C", 0.8333, 0.1667, 0.184], ["Si", 1.0, 0.5, 0.2267], ["Si", 0.1667, 0.8333, 0.2267], ["Si", 0.0, 0.0, 0.2267], ["Si", 0.1667, 0.3333, 0.2267], ["Si", 0.3333, 0.6667, 0.2267], ["Si", 0.3333, 0.1667, 0.2267], ["Si", 0.5, 0.5, 0.2267], ["Si", 0.6667, 0.8333, 0.2267], ["Si", 0.5, 1.0, 0.2267], ["Si", 0.6667, 0.3333, 0.2267], ["Si", 0.8333, 0.6667, 0.2267], ["Si", 0.8333, 0.1667, 0.2267], ["C", 0.1667, 0.6667, 0.2409], ["C", 0.3333, 0.0, 0.2409], ["C", 0.1667, 0.1667, 0.2409], ["C", 0.3333, 0.5, 0.2409], ["C", 0.5, 0.8333, 0.2409], ["C", 0.5, 0.3333, 0.2409], ["C", 0.6667, 0.6667, 0.2409], ["C", 0.8333, 0.0, 0.2409], ["C", 0.6667, 0.1667, 0.2409], ["C", 0.8333, 0.5, 0.2409], ["C", 0.0, 0.8333, 0.2409], ["C", 0.0, 0.3333, 0.2409], ["H", 0.1667, 0.6667, 0.2649], ["H", 0.3333, 0.0, 0.2649], ["H", 0.1667, 0.1667, 0.2649], ["H", 0.3333, 0.5, 0.2649], ["H", 0.5, 0.8333, 0.2649], ["H", 0.5, 0.3333, 0.2649], ["H", 0.6667, 0.6667, 0.2649], ["H", 0.8333, 0.0, 0.2649], ["H", 0.6667, 0.1667, 0.2649], ["H", 0.8333, 0.5, 0.2649], ["H", 0.0, 0.8333, 0.2649], ["H", 0.0, 0.3333, 0.2649], ["Ta", 0.1844, 0.1611, 0.6807], ["O", 0.3483, 0.6898, 0.6492], ["Ta", 0.0449, 0.3763, 0.6898], ["O", 0.6511, 0.4637, 0.7333], ["O", 0.6042, 0.1595, 0.7664], ["O", 0.7417, 0.8374, 0.8527], ["Sm", 0.5137, 0.8234, 0.8649], ["O", 0.9239, 0.8846, 0.8024], ["O", 0.662, 0.3271, 0.6535], ["O", 0.2524, 0.683, 0.8519], ["Ta", 0.6728, 0.1611, 0.6805], ["Ta", 0.8354, 0.5911, 0.8041], ["O", 0.0731, 0.0922, 0.8539], ["O", 0.8525, 0.1839, 0.9626], ["Sm", 0.8184, 0.8445, 0.9281], ["Sm", 0.5553, 0.4024, 0.688], ["O", 0.8751, 0.686, 0.6575], ["O", 0.235, 0.6148, 0.7923], ["O", 0.7057, 0.0609, 0.7104], ["Ta", 0.8944, 0.9864, 0.8324], ["O", 0.7641, 0.3746, 0.9128], ["Ta", 0.15, 0.5417, 0.8848], ["O", 0.9754, 0.5084, 0.9623], ["Sm", 0.2176, 0.3037, 0.7519], ["O", 0.0252, 0.0858, 0.7562], ["O", 0.5516, 0.2008, 0.7058], ["Sm", 0.7707, 0.3469, 0.7444], ["O", 0.6541, 0.8083, 0.9628], ["O", 0.1562, 0.1582, 0.91], ["O", 0.1626, 0.3296, 0.9636], ["Ta", 0.617, 0.6163, 0.7498], ["O", 0.1937, 0.003, 0.7003], ["O", 0.4942, 0.4682, 0.9663], ["O", 0.4887, 0.4397, 0.9108], ["O", 0.2593, 0.5178, 0.6956], ["O", 0.6099, 0.5493, 0.79], ["O", 0.8491, 0.3414, 0.6977], ["O", 0.2737, 0.3712, 0.8012], ["O", 0.3253, 0.646, 0.9042], ["O", 0.0352, 0.4894, 0.6546], ["Ta", 0.2572, 0.133, 0.8731], ["O", 0.4899, 0.9111, 0.8224], ["O", 0.5294, 0.0221, 0.6531], ["O", 0.6144, 0.7377, 0.903], ["O", 0.064, 0.3687, 0.9096], ["O", 0.1709, 0.8345, 0.6523], ["Sm", 0.3253, 0.8467, 0.9317], ["O", 0.2664, 0.9906, 0.8523], ["O", 0.1023, 0.7013, 0.71], ["O", 0.606, 0.6411, 0.7025], ["O", 0.8352, 0.1774, 0.6535], ["O", 0.4847, 0.5076, 0.653], ["O", 0.3597, 0.2206, 0.7679], ["Sm", 0.2543, 0.8295, 0.8119], ["Ta", 0.9842, 0.8961, 0.7597], ["O", 0.7017, 0.4918, 0.8366], ["O", 0.3278, 0.1785, 0.9649], ["O", 0.8288, 0.6584, 0.9611], ["Sm", 0.6266, 0.5774, 0.872], ["O", 0.038, 0.1942, 0.7004], ["O", 0.4645, 0.7892, 0.7078], ["Sm", 0.3858, 0.0641, 0.7425], ["O", 0.3271, 0.2944, 0.7072], ["Sm", 0.4694, 0.3361, 0.8075], ["Ta", 0.0338, 0.1998, 0.9322], ["O", 0.0198, 0.0006, 0.6548], ["O", 0.7017, 0.8263, 0.7517], ["O", 0.6347, 0.3145, 0.9628], ["O", 0.0616, 0.6358, 0.9047], ["O", 0.9293, 0.8445, 0.7151], ["Sm", 0.464, 0.6148, 0.9371], ["O", 0.0145, 0.6984, 0.8206], ["O", 0.3835, 0.8724, 0.763], ["O", 0.5045, 0.0055, 0.962], ["O", 0.4035, 0.152, 0.9081], ["O", 0.4158, 0.5514, 0.75], ["O", 0.3883, 0.2994, 0.8542], ["O", 0.4515, 0.5976, 0.8434], ["Ta", 0.4749, 0.2975, 0.9379], ["O", 0.8476, 0.6832, 0.7641], ["O", 0.5161, 0.9587, 0.9016], ["O", 0.8532, 0.0652, 0.9128], ["Sm", 0.6852, 0.1328, 0.9269], ["O", 0.1577, 0.3135, 0.6533], ["O", 0.1587, 0.91, 0.7673], ["Ta", 0.4453, 0.6538, 0.6803], ["Sm", 0.2684, 0.6586, 0.7399], ["O", 0.6466, 0.8206, 0.6558], ["O", 0.1666, 0.8416, 0.9619], ["Sm", 0.6122, 0.9714, 0.7813], ["O", 0.334, 0.6852, 0.9635], ["O", 0.0668, 0.4201, 0.7328], ["O", 0.8163, 0.0791, 0.8123], ["O", 0.3361, 0.1902, 0.6523], ["O", 0.9906, 0.0188, 0.9612], ["O", 0.1183, 0.4096, 0.8511], ["Sm", 0.7582, 0.895, 0.7016], ["Ta", 0.0473, 0.8011, 0.686], ["O", 0.8446, 0.4401, 0.788], ["Ta", 0.271, 0.5183, 0.8234], ["Ta", 0.8847, 0.5543, 0.9288], ["O", 0.8252, 0.6625, 0.9038]]}, "structure_after_r2scan": {"lattice_angstrom": [[9.228, 5.328, 0.0], [-9.228, 5.328, 0.0], [0.0, 0.0, 44.432]], "sites_fractional": [["Si", 0.0073, 0.4972, 0.618], ["Si", 0.1696, 0.8336, 0.6158], ["Si", 0.0013, 0.9964, 0.6172], ["Si", 0.1651, 0.3294, 0.616], ["Si", 0.3337, 0.6697, 0.6135], ["Si", 0.3357, 0.1696, 0.6155], ["Si", 0.4972, 0.5014, 0.6158], ["Si", 0.663, 0.8292, 0.6186], ["Si", 0.5054, 0.0013, 0.6163], ["Si", 0.6685, 0.3317, 0.6164], ["Si", 0.8412, 0.6676, 0.6195], ["Si", 0.836, 0.1671, 0.6169], ["C", 0.1659, 0.6663, 0.6018], ["C", 0.3373, 0.0019, 0.6032], ["C", 0.1665, 0.1641, 0.6021], ["C", 0.3307, 0.4988, 0.6018], ["C", 0.5034, 0.8351, 0.6017], ["C", 0.5026, 0.3359, 0.6026], ["C", 0.6708, 0.6664, 0.6044], ["C", 0.833, 0.9971, 0.6046], ["C", 0.6701, 0.1673, 0.602], ["C", 0.8381, 0.5, 0.6047], ["C", 0.0015, 0.8323, 0.6027], ["C", 0.001, 0.331, 0.6022], ["Si", 0.1656, 0.6661, 0.5597], ["Si", 0.3341, 0.0003, 0.5602], ["Si", 0.1661, 0.1659, 0.5599], ["Si", 0.3323, 0.4992, 0.5597], ["Si", 0.5014, 0.8342, 0.5598], ["Si", 0.5006, 0.334, 0.56], ["Si", 0.6681, 0.6669, 0.5609], ["Si", 0.8329, 0.999, 0.5609], ["Si", 0.6675, 0.1668, 0.5599], ["Si", 0.8346, 0.5004, 0.561], ["Si", 0.9996, 0.8328, 0.5603], ["Si", 0.9999, 0.3329, 0.56], ["C", 0.1667, 0.5, 0.5461], ["C", 0.3333, 0.8333, 0.5461], ["C", 0.1667, 1.0, 0.5461], ["C", 0.3333, 0.3333, 0.5461], ["C", 0.5, 0.6667, 0.5461], ["C", 0.5, 0.1667, 0.5461], ["C", 0.6667, 0.5, 0.5461], ["C", 0.8333, 0.8333, 0.5461], ["C", 0.6667, 1.0, 0.5461], ["C", 0.8333, 0.3333, 0.5461], ["C", 0.0, 0.6667, 0.5461], ["C", 0.0, 0.1667, 0.5461], ["Si", 0.1667, 0.5, 0.5034], ["Si", 0.3333, 0.8333, 0.5034], ["Si", 0.1667, 1.0, 0.5034], ["Si", 0.3333, 0.3333, 0.5034], ["Si", 0.5, 0.6667, 0.5034], ["Si", 0.5, 0.1667, 0.5034], ["Si", 0.6667, 0.5, 0.5034], ["Si", 0.8333, 0.8333, 0.5034], ["Si", 0.6667, 1.0, 0.5034], ["Si", 0.8333, 0.3333, 0.5034], ["Si", 0.0, 0.6667, 0.5034], ["Si", 0.0, 0.1667, 0.5034], ["C", 0.1667, 0.6667, 0.4892], ["C", 0.3333, 0.0, 0.4892], ["C", 0.1667, 0.1667, 0.4892], ["C", 0.3333, 0.5, 0.4892], ["C", 0.5, 0.8333, 0.4892], ["C", 0.5, 0.3333, 0.4892], ["C", 0.6667, 0.6667, 0.4892], ["C", 0.8333, 0.0, 0.4892], ["C", 0.6667, 0.1667, 0.4892], ["C", 0.8333, 0.5, 0.4892], ["C", 0.0, 0.8333, 0.4892], ["C", 0.0, 0.3333, 0.4892], ["Si", 0.1667, 0.6667, 0.4468], ["Si", 0.3333, 0.0, 0.4468], ["Si", 0.1667, 0.1667, 0.4468], ["Si", 0.3333, 0.5, 0.4468], ["Si", 0.5, 0.8333, 0.4468], ["Si", 0.5, 0.3333, 0.4468], ["Si", 0.6667, 0.6667, 0.4468], ["Si", 0.8333, 0.0, 0.4468], ["Si", 0.6667, 0.1667, 0.4468], ["Si", 0.8333, 0.5, 0.4468], ["Si", 0.0, 0.8333, 0.4468], ["Si", 0.0, 0.3333, 0.4468], ["C", 1.0, 0.5, 0.4327], ["C", 0.1667, 0.8333, 0.4327], ["C", 0.0, 0.0, 0.4327], ["C", 0.1667, 0.3333, 0.4327], ["C", 0.3333, 0.6667, 0.4327], ["C", 0.3333, 0.1667, 0.4327], ["C", 0.5, 0.5, 0.4327], ["C", 0.6667, 0.8333, 0.4327], ["C", 0.5, 1.0, 0.4327], ["C", 0.6667, 0.3333, 0.4327], ["C", 0.8333, 0.6667, 0.4327], ["C", 0.8333, 0.1667, 0.4327], ["Si", 1.0, 0.5, 0.3901], ["Si", 0.1667, 0.8333, 0.3901], ["Si", 0.0, 0.0, 0.3901], ["Si", 0.1667, 0.3333, 0.3901], ["Si", 0.3333, 0.6667, 0.3901], ["Si", 0.3333, 0.1667, 0.3901], ["Si", 0.5, 0.5, 0.3901], ["Si", 0.6667, 0.8333, 0.3901], ["Si", 0.5, 1.0, 0.3901], ["Si", 0.6667, 0.3333, 0.3901], ["Si", 0.8333, 0.6667, 0.3901], ["Si", 0.8333, 0.1667, 0.3901], ["C", 0.1667, 0.6667, 0.3759], ["C", 0.3333, 0.0, 0.3759], ["C", 0.1667, 0.1667, 0.3759], ["C", 0.3333, 0.5, 0.3759], ["C", 0.5, 0.8333, 0.3759], ["C", 0.5, 0.3333, 0.3759], ["C", 0.6667, 0.6667, 0.3759], ["C", 0.8333, 0.0, 0.3759], ["C", 0.6667, 0.1667, 0.3759], ["C", 0.8333, 0.5, 0.3759], ["C", 0.0, 0.8333, 0.3759], ["C", 0.0, 0.3333, 0.3759], ["H", 0.1667, 0.6667, 0.3518], ["H", 0.3333, 0.0, 0.3518], ["H", 0.1667, 0.1667, 0.3518], ["H", 0.3333, 0.5, 0.3518], ["H", 0.5, 0.8333, 0.3518], ["H", 0.5, 0.3333, 0.3518], ["H", 0.6667, 0.6667, 0.3518], ["H", 0.8333, 0.0, 0.3518], ["H", 0.6667, 0.1667, 0.3518], ["H", 0.8333, 0.5, 0.3518], ["H", 0.0, 0.8333, 0.3518], ["H", 0.0, 0.3333, 0.3518], ["Si", 0.9955, 0.5026, 0.9987], ["Si", 0.164, 0.8352, 0.9988], ["Si", 0.9967, 0.0019, 0.9996], ["Si", 0.1668, 0.3341, 0.0009], ["Si", 0.3323, 0.6741, 0.0], ["Si", 0.331, 0.1651, 0.0029], ["Si", 0.5012, 0.4957, 0.0004], ["Si", 0.6634, 0.8336, 0.9993], ["Si", 0.5015, 0.0039, 0.9998], ["Si", 0.666, 0.3343, 0.0019], ["Si", 0.8309, 0.6666, 0.9999], ["Si", 0.8381, 0.17, 0.9996], ["C", 0.1627, 0.6673, 0.0136], ["C", 0.3326, 0.9993, 0.0144], ["C", 0.1641, 0.1664, 0.0147], ["C", 0.335, 0.5031, 0.0128], ["C", 0.4998, 0.8369, 0.0143], ["C", 0.4992, 0.3316, 0.0157], ["C", 0.6649, 0.6662, 0.0136], ["C", 0.8314, 0.0007, 0.014], ["C", 0.6697, 0.169, 0.0137], ["C", 0.8315, 0.5016, 0.0146], ["C", 0.9972, 0.8349, 0.0131], ["C", 0.0016, 0.3381, 0.0136], ["Si", 0.1655, 0.6665, 0.0561], ["Si", 0.3331, 0.999, 0.0567], ["Si", 0.1655, 0.1661, 0.057], ["Si", 0.3338, 0.5009, 0.0562], ["Si", 0.5001, 0.8342, 0.0565], ["Si", 0.5002, 0.3332, 0.0575], ["Si", 0.6663, 0.6665, 0.0563], ["Si", 0.8328, 0.9999, 0.0564], ["Si", 0.6673, 0.1666, 0.0565], ["Si", 0.8333, 0.5005, 0.0568], ["Si", 0.9993, 0.8336, 0.0561], ["Si", 0.0003, 0.3346, 0.0563], ["C", 0.1667, 0.5, 0.0707], ["C", 0.3333, 0.8333, 0.0707], ["C", 0.1667, 1.0, 0.0707], ["C", 0.3333, 0.3333, 0.0707], ["C", 0.5, 0.6667, 0.0707], ["C", 0.5, 0.1667, 0.0707], ["C", 0.6667, 0.5, 0.0707], ["C", 0.8333, 0.8333, 0.0707], ["C", 0.6667, 1.0, 0.0707], ["C", 0.8333, 0.3333, 0.0707], ["C", 0.0, 0.6667, 0.0707], ["C", 0.0, 0.1667, 0.0707], ["Si", 0.1667, 0.5, 0.1133], ["Si", 0.3333, 0.8333, 0.1133], ["Si", 0.1667, 1.0, 0.1133], ["Si", 0.3333, 0.3333, 0.1133], ["Si", 0.5, 0.6667, 0.1133], ["Si", 0.5, 0.1667, 0.1133], ["Si", 0.6667, 0.5, 0.1133], ["Si", 0.8333, 0.8333, 0.1133], ["Si", 0.6667, 1.0, 0.1133], ["Si", 0.8333, 0.3333, 0.1133], ["Si", 0.0, 0.6667, 0.1133], ["Si", 0.0, 0.1667, 0.1133], ["C", 0.1667, 0.6667, 0.1275], ["C", 0.3333, 0.0, 0.1275], ["C", 0.1667, 0.1667, 0.1275], ["C", 0.3333, 0.5, 0.1275], ["C", 0.5, 0.8333, 0.1275], ["C", 0.5, 0.3333, 0.1275], ["C", 0.6667, 0.6667, 0.1275], ["C", 0.8333, 0.0, 0.1275], ["C", 0.6667, 0.1667, 0.1275], ["C", 0.8333, 0.5, 0.1275], ["C", 0.0, 0.8333, 0.1275], ["C", 0.0, 0.3333, 0.1275], ["Si", 0.1667, 0.6667, 0.17], ["Si", 0.3333, 0.0, 0.17], ["Si", 0.1667, 0.1667, 0.17], ["Si", 0.3333, 0.5, 0.17], ["Si", 0.5, 0.8333, 0.17], ["Si", 0.5, 0.3333, 0.17], ["Si", 0.6667, 0.6667, 0.17], ["Si", 0.8333, 0.0, 0.17], ["Si", 0.6667, 0.1667, 0.17], ["Si", 0.8333, 0.5, 0.17], ["Si", 0.0, 0.8333, 0.17], ["Si", 0.0, 0.3333, 0.17], ["C", 1.0, 0.5, 0.184], ["C", 0.1667, 0.8333, 0.184], ["C", 0.0, 0.0, 0.184], ["C", 0.1667, 0.3333, 0.184], ["C", 0.3333, 0.6667, 0.184], ["C", 0.3333, 0.1667, 0.184], ["C", 0.5, 0.5, 0.184], ["C", 0.6667, 0.8333, 0.184], ["C", 0.5, 1.0, 0.184], ["C", 0.6667, 0.3333, 0.184], ["C", 0.8333, 0.6667, 0.184], ["C", 0.8333, 0.1667, 0.184], ["Si", 1.0, 0.5, 0.2267], ["Si", 0.1667, 0.8333, 0.2267], ["Si", 0.0, 0.0, 0.2267], ["Si", 0.1667, 0.3333, 0.2267], ["Si", 0.3333, 0.6667, 0.2267], ["Si", 0.3333, 0.1667, 0.2267], ["Si", 0.5, 0.5, 0.2267], ["Si", 0.6667, 0.8333, 0.2267], ["Si", 0.5, 1.0, 0.2267], ["Si", 0.6667, 0.3333, 0.2267], ["Si", 0.8333, 0.6667, 0.2267], ["Si", 0.8333, 0.1667, 0.2267], ["C", 0.1667, 0.6667, 0.2409], ["C", 0.3333, 0.0, 0.2409], ["C", 0.1667, 0.1667, 0.2409], ["C", 0.3333, 0.5, 0.2409], ["C", 0.5, 0.8333, 0.2409], ["C", 0.5, 0.3333, 0.2409], ["C", 0.6667, 0.6667, 0.2409], ["C", 0.8333, 0.0, 0.2409], ["C", 0.6667, 0.1667, 0.2409], ["C", 0.8333, 0.5, 0.2409], ["C", 0.0, 0.8333, 0.2409], ["C", 0.0, 0.3333, 0.2409], ["H", 0.1667, 0.6667, 0.2649], ["H", 0.3333, 0.0, 0.2649], ["H", 0.1667, 0.1667, 0.2649], ["H", 0.3333, 0.5, 0.2649], ["H", 0.5, 0.8333, 0.2649], ["H", 0.5, 0.3333, 0.2649], ["H", 0.6667, 0.6667, 0.2649], ["H", 0.8333, 0.0, 0.2649], ["H", 0.6667, 0.1667, 0.2649], ["H", 0.8333, 0.5, 0.2649], ["H", 0.0, 0.8333, 0.2649], ["H", 0.0, 0.3333, 0.2649], ["Ta", 0.1757, 0.1539, 0.6799], ["O", 0.342, 0.6859, 0.6495], ["Ta", 0.0339, 0.3661, 0.688], ["O", 0.6262, 0.4378, 0.735], ["O", 0.5813, 0.1563, 0.7716], ["O", 0.7496, 0.837, 0.863], ["Sm", 0.4911, 0.7825, 0.8666], ["O", 0.8786, 0.8276, 0.8046], ["O", 0.6587, 0.3171, 0.6531], ["O", 0.2362, 0.6431, 0.8496], ["Ta", 0.6678, 0.156, 0.6805], ["Ta", 0.8265, 0.5795, 0.8058], ["O", 0.0823, 0.0513, 0.8519], ["O", 0.8585, 0.1802, 0.9627], ["Sm", 0.7666, 0.8232, 0.9223], ["Sm", 0.5446, 0.3918, 0.6871], ["O", 0.8679, 0.679, 0.6569], ["O", 0.2198, 0.5803, 0.7918], ["O", 0.7031, 0.0653, 0.7131], ["Ta", 0.8899, 0.9543, 0.8355], ["O", 0.6689, 0.3602, 0.9115], ["Ta", 0.1182, 0.5106, 0.8833], ["O", 0.9674, 0.502, 0.9617], ["Sm", 0.186, 0.2765, 0.7523], ["O", 0.9878, 0.0527, 0.7591], ["O", 0.5422, 0.187, 0.7056], ["Sm", 0.766, 0.3358, 0.7453], ["O", 0.6595, 0.8298, 0.9632], ["O", 0.1399, 0.1101, 0.9108], ["O", 0.1681, 0.3256, 0.9637], ["Ta", 0.6016, 0.5952, 0.7507], ["O", 0.1805, 0.9934, 0.6996], ["O", 0.4996, 0.4681, 0.9634], ["O", 0.4059, 0.3625, 0.9097], ["O", 0.2508, 0.5081, 0.6949], ["O", 0.5973, 0.5332, 0.7911], ["O", 0.841, 0.34, 0.696], ["O", 0.2527, 0.3312, 0.8024], ["O", 0.2834, 0.6559, 0.9035], ["O", 0.032, 0.4869, 0.6542], ["Ta", 0.2532, 0.0919, 0.877], ["O", 0.4806, 0.8875, 0.8233], ["O", 0.5287, 0.0148, 0.6531], ["O", 0.5513, 0.6589, 0.904], ["O", 0.1193, 0.369, 0.9101], ["O", 0.1675, 0.8311, 0.6523], ["Sm", 0.3257, 0.8645, 0.9298], ["O", 0.2467, 0.9227, 0.8689], ["O", 0.0961, 0.6941, 0.7092], ["O", 0.5954, 0.6277, 0.7033], ["O", 0.8369, 0.1743, 0.6542], ["O", 0.4777, 0.5064, 0.6524], ["O", 0.3269, 0.1862, 0.7657], ["Sm", 0.2394, 0.7968, 0.812], ["Ta", 0.9547, 0.8642, 0.7609], ["O", 0.6927, 0.4659, 0.8361], ["O", 0.3365, 0.1722, 0.9661], ["O", 0.8235, 0.6551, 0.9624], ["Sm", 0.5889, 0.5007, 0.8758], ["O", 0.0273, 0.1824, 0.7005], ["O", 0.4658, 0.7833, 0.7082], ["Sm", 0.3639, 0.0375, 0.7403], ["O", 0.3134, 0.2815, 0.7073], ["Sm", 0.468, 0.2988, 0.8042], ["Ta", 0.0358, 0.1747, 0.9336], ["O", 0.0114, 0.9916, 0.6547], ["O", 0.6968, 0.8071, 0.7529], ["O", 0.6627, 0.3381, 0.9639], ["O", 0.9737, 0.5331, 0.9015], ["O", 0.921, 0.8272, 0.7159], ["Sm", 0.3579, 0.5316, 0.9346], ["O", 0.0004, 0.6793, 0.825], ["O", 0.3728, 0.8556, 0.7648], ["O", 0.5089, 0.0188, 0.9629], ["O", 0.4019, 0.1136, 0.9127], ["O", 0.4023, 0.5311, 0.7508], ["O", 0.3967, 0.2359, 0.8532], ["O", 0.425, 0.546, 0.8447], ["Ta", 0.4765, 0.2836, 0.9374], ["O", 0.8324, 0.6509, 0.7627], ["O", 0.5454, 0.9356, 0.9044], ["O", 0.8644, 0.0778, 0.911], ["Sm", 0.6864, 0.1327, 0.9269], ["O", 0.1499, 0.3059, 0.6532], ["O", 0.1308, 0.8818, 0.769], ["Ta", 0.4397, 0.6472, 0.6799], ["Sm", 0.2567, 0.64, 0.74], ["O", 0.6401, 0.8127, 0.6557], ["O", 0.1629, 0.8395, 0.9628], ["Sm", 0.6107, 0.9648, 0.7831], ["O", 0.3333, 0.689, 0.9636], ["O", 0.048, 0.4042, 0.7316], ["O", 0.8171, 0.0538, 0.8166], ["O", 0.3329, 0.1874, 0.6524], ["O", 0.9931, 0.0177, 0.9623], ["O", 0.0877, 0.3747, 0.8504], ["Sm", 0.7547, 0.8921, 0.7021], ["Ta", 0.0383, 0.7916, 0.6852], ["O", 0.8462, 0.4329, 0.7896], ["Ta", 0.248, 0.4786, 0.8238], ["Ta", 0.8358, 0.5231, 0.9327], ["O", 0.8061, 0.6419, 0.9058]]}, "definitions": "The barrier for holes is the channel's valence edge less the insulator's, and that for electrons is the insulator's conduction edge less the channel's. By our own rule, the glass's valence edge passes over one filled level for every 20 anions, which in oxides usually puts it 0.2 to 0.7 eV under the highest, and with nitrogen can put it further. Its conduction edge passes over up to as many empty levels that are spread over fewer than ten atoms.", "run_times": ["r²SCAN and HSE06 on the channel's crystal in our DFT code (8 atoms): 8 s on 16 vCPUs (Intel Xeon).", "melt, quench and vibrations of the glass with PET-MAD, 6 runs (96 atoms): 1,898 to 2,671 s each on 4 vCPUs (AMD EPYC, Intel Xeon).", "r²SCAN relaxation of the glass in our DFT code, 6 runs (96 atoms): 141 to 667 s each on 16 vCPUs (AMD EPYC, Intel Xeon).", "levels of the glass in our DFT code, once with HSE06 and twice with dielectric-dependent PBE0, 6 runs (96 atoms): 195 to 432 s each on 16 vCPUs (AMD EPYC, Intel Xeon).", "melt and quench of the insulator on the channel with PET-MAD, 10 runs (270 atoms): 697 to 2,764 s each on 16 vCPUs (AMD EPYC, Intel Xeon).", "r²SCAN relaxation of the stack in our DFT code, 10 runs (366 atoms): 215 to 384 s each on 16 vCPUs (AMD EPYC, Intel Xeon)."]}